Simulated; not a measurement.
{"material": "amorphous SiO₂/largely crystalline HfO₂ with an oxide layer of 50% Dy and 50% La", "family": "dipole layers between amorphous silica and largely crystalline hafnia", "design": {"dopant": "La", "codopant": "Dy", "share": 50}, "added_cations_1e14_per_cm2": {"Dy": 3.63, "La": 3.63}, "method": "Learned potentials made this structure. NEP89 quenched the two films, and PET-MAD relaxed them, and then, with every mass set to 25 u, melted the middle of the stack at 5000 K, held it at 3200 K for 4.5 ps, cooled it to 1400 K in 9 ps and then to 100 K, and relaxed it. r²SCAN in our DFT code at 500 eV (PAW, Γ point, dipole correction) then relaxed it for up to 12 steps, towards 0.12 eV/Å. Atoms tagged 0 stayed where the potentials put them, and those tagged 2 moved as one body. The undoped stacks' and crystalline oxides' values were calculated beforehand in our DFT code, with the same PAW files. A threshold shift is the vacuum step of a blank, which is the same stack with a layer of HfO₂, less this stack's. The learned potential is poor for open 4f shells, so it melted Y in place of Dy, and only the DFT relaxation tells the two apart. There Dy is trivalent, with its 4f electrons held in the core, so their levels are left out of the gap.", "check_against_measurements": "This method missed its check: for six elements, differences between mean shifts were 0.32 V off, where 0.25 was allowed and predicting no change gives 0.44. That supports a large change's direction, and not its size. The other quantities are unchecked. Measured with Dy alone, in other stacks: about −0.25 V from a 1 nm cap, of which an unknown share reached the interface (Van Elshocht et al., Journal of Vacuum Science and Technology B 27, 209, 2009).", "limits": "There is no silicon channel, gate metal or fixed charge, and the layer was put at the interface by hand. The potentials have no explicit long-range electrostatics. PET-MAD's energies favour large dipoles more than r²SCAN's do, so it probably exaggerates differences between layers. The slab's free faces can set its gap. The melt's height is fixed by an assumed volume for each oxide, which the added thickness mostly repeats.", "note": "This is one small glass. Its step scatters from glass to glass by 0.6 to 1.2 V, depending on the layer, so only the mean of many is a prediction. A state's shares are as our DFT code divides it among the atoms, and another division would give other shares.", "caution": "Some of these results are doubtful; see the notes after them.", "zero_of_the_shifts": "The blank only adds HfO₂ to HfO₂, which should shift nothing, yet its vacuum step lies 0.26 ± 0.05 V from that of the stack with no layer, for an unknown cause. So the zero of these shifts is unsure by about that much, and those from the blank were mostly more negative than the measured ones.", "threshold_shift_of_all_cells_V": {"mean": -0.479, "standard_error": 0.073, "cells": 128, "mean_from_the_stack_with_no_layer": -0.215}, "r2SCAN": {"vacuum_step_hafnia_less_silica_eV": -0.81, "slab_gap_eV": 4.206, "highest_filled_state_shares": {"O": 0.93, "Si": 0.0, "Hf": 0.01, "La": 0.03, "Dy": 0.02}, "lowest_empty_state_shares": {"O": 0.45, "Si": 0.02, "Hf": 0.48, "La": 0.04, "Dy": 0.02}, "threshold_shift_V": -0.816, "largest_force_left_eV_per_angstrom": 0.046, "dopants": {"Dy": {"effective_coordination_number": 6.18, "oxygen_bond_angstrom": 2.278, "share_of_its_oxygens_on_Si": 0.18, "share_of_its_oxygens_on_Hf": 0.73}, "La": {"effective_coordination_number": 4.41, "oxygen_bond_angstrom": 2.385, "share_of_its_oxygens_on_Si": 0.53, "share_of_its_oxygens_on_Hf": 0.47}}, "Si_O_Si_bridges": 43, "oxygens_on_one_Si": 10, "O_O_bonds": 0}, "structure_from_the_learned_potentials": {"cell_angstrom": [10.5, 10.5, 30.0], "elements": "O Si O O O O O O O O O O O Si Si Si O O Si Si O O O O Si Si O Si Si O Si O Si O O O O Si O Si Si O O O Si O O O O O Si O O O O O O O Si O Si O Si O O Si Si Si Si O O O O Hf O O O Hf O O O Hf O O Hf O O Hf Hf O O Hf O O O O Hf O O O O Hf Hf O Hf O Hf Hf O Hf O O O Hf O O Hf O O Hf O O O Hf Hf O Hf O O O O Hf Hf O O Hf O O O O O Hf O O O La O Dy La La La O O Dy Dy O O O Dy O O O O O", "tags": "10011000111011110011001000001110011011000111110101101001111000011100110012112122211122112221111112212122222121121222112122112111221221122111222111111111111111111111", "positions_angstrom": [[8.609, 0.048, 11.744], [8.002, 7.991, 6.354], [7.133, 3.147, 7.725], [7.798, 6.661, 9.915], [3.473, 4.412, 11.28], [8.863, 3.274, 5.817], [6.727, 7.056, 5.967], [1.797, 2.548, 8.804], [0.034, 8.906, 16.955], [2.896, 8.343, 13.214], [2.626, 6.795, 11.037], [3.029, 1.208, 6.89], [8.411, 2.995, 12.211], [6.984, 10.274, 11.92], [0.069, 3.385, 14.956], [3.638, 7.611, 11.998], [7.755, 9.486, 5.692], [6.931, 1.698, 5.468], [4.604, 4.764, 12.464], [1.587, 9.358, 13.435], [6.109, 5.636, 8.1], [7.339, 0.576, 7.828], [0.061, 3.266, 10.684], [2.779, 5.827, 8.706], [5.842, 5.8, 6.513], [6.678, 1.872, 8.595], [9.803, 2.257, 8.273], [6.895, 0.259, 6.27], [5.073, 9.255, 9.746], [1.982, 9.787, 18.779], [10.43, 7.841, 15.742], [10.271, 7.116, 8.485], [10.006, 3.238, 6.954], [9.288, 4.294, 15.238], [6.021, 4.0, 12.061], [5.298, 10.439, 6.272], [5.043, 5.934, 10.256], [6.926, 2.652, 11.711], [10.113, 4.796, 7.4], [2.876, 5.554, 7.106], [8.895, 7.682, 9.143], [6.976, 2.33, 10.113], [9.568, 5.331, 12.195], [6.251, 10.164, 10.408], [9.984, 10.012, 11.067], [0.04, 1.886, 15.551], [8.03, 8.326, 7.938], [0.704, 8.495, 14.486], [1.516, 6.285, 6.521], [6.742, 8.956, 12.819], [9.854, 3.753, 12.086], [4.183, 9.732, 8.437], [6.429, 1.262, 12.434], [0.881, 2.665, 6.305], [4.234, 6.1, 6.382], [9.438, 8.72, 10.237], [8.904, 7.517, 15.238], [4.237, 8.77, 11.043], [3.409, 5.654, 10.192], [3.01, 3.944, 6.912], [10.464, 6.344, 7.061], [6.355, 4.455, 5.698], [4.367, 0.51, 7.475], [7.225, 4.8, 20.166], [0.189, 0.668, 10.148], [6.241, 6.554, 9.373], [2.219, 2.569, 7.224], [7.271, 3.165, 6.112], [0.347, 2.171, 9.529], [5.764, 8.017, 9.021], [9.401, 7.14, 6.055], [5.075, 1.674, 8.378], [0.348, 9.983, 20.618], [9.14, 10.135, 24.104], [5.942, 9.988, 18.769], [2.059, 2.01, 18.913], [5.64, 8.672, 22.711], [9.049, 5.837, 20.313], [2.14, 0.894, 22.524], [2.141, 3.42, 22.712], [7.391, 0.928, 24.48], [7.383, 8.608, 19.334], [5.488, 2.183, 18.85], [6.767, 4.46, 17.342], [7.39, 7.553, 23.0], [3.889, 6.179, 24.472], [0.397, 6.424, 16.333], [3.7, 3.219, 19.059], [2.141, 10.137, 24.105], [3.892, 8.987, 24.532], [9.138, 0.889, 22.521], [5.642, 0.742, 20.407], [7.441, 2.051, 20.683], [1.513, 3.974, 15.496], [3.825, 7.248, 20.842], [5.805, 7.305, 18.853], [7.54, 3.089, 18.727], [3.891, 0.929, 24.476], [2.141, 8.67, 22.713], [7.058, 9.813, 15.935], [5.641, 6.146, 22.519], [2.106, 6.012, 20.346], [3.89, 2.304, 23.005], [9.14, 3.415, 22.716], [5.641, 4.888, 24.101], [7.387, 3.739, 24.531], [3.889, 7.555, 23.002], [0.383, 3.271, 19.339], [7.389, 8.987, 24.527], [5.367, 4.483, 15.841], [4.316, 9.384, 16.605], [0.392, 3.736, 24.531], [7.431, 7.274, 20.91], [5.641, 10.138, 24.104], [9.142, 8.666, 22.713], [0.388, 6.177, 24.481], [9.133, 0.617, 20.449], [3.863, 2.068, 20.874], [9.144, 6.138, 22.52], [2.149, 0.562, 20.392], [2.135, 6.143, 22.522], [3.891, 3.738, 24.53], [9.268, 4.435, 18.608], [0.389, 8.605, 19.022], [0.39, 7.55, 23.006], [2.084, 7.164, 18.654], [5.623, 6.066, 20.421], [3.903, 3.94, 17.211], [0.391, 8.986, 24.532], [7.39, 6.18, 24.472], [0.295, 4.764, 20.698], [2.14, 4.887, 24.104], [7.389, 2.302, 23.006], [0.397, 7.286, 20.712], [0.316, 3.235, 13.306], [0.391, 2.301, 23.005], [5.64, 3.421, 22.71], [9.396, 1.905, 18.861], [3.946, 10.087, 20.442], [0.393, 2.022, 20.927], [5.643, 0.895, 22.523], [9.141, 4.886, 24.104], [0.388, 0.926, 24.476], [6.783, 5.83, 14.934], [4.299, 6.237, 16.033], [8.088, 6.637, 13.198], [7.52, 1.849, 17.179], [2.354, 5.575, 16.822], [9.125, 0.391, 16.552], [2.921, 2.259, 14.627], [5.494, 8.179, 15.157], [0.606, 9.485, 12.117], [1.926, 4.55, 18.806], [8.566, 5.664, 16.658], [5.691, 0.718, 16.819], [9.031, 9.752, 18.844], [4.042, 4.82, 20.196], [5.011, 2.364, 15.512], [3.914, 8.678, 18.688], [2.176, 0.244, 13.912], [4.182, 4.223, 13.902], [4.68, 6.474, 12.671], [7.385, 9.989, 20.819], [8.935, 7.151, 18.755]]}, "structure_after_r2SCAN": {"cell_angstrom": [10.5, 10.5, 30.0], "elements": "O Si O O O O O O O O O O O Si Si Si O O Si Si O O O O Si Si O Si Si O Si O Si O O O O Si O Si Si O O O Si O O O O O Si O O O O O O O Si O Si O Si O O Si Si Si Si O O O O Hf O O O Hf O O O Hf O O Hf O O Hf Hf O O Hf O O O O Hf O O O O Hf Hf O Hf O Hf Hf O Hf O O O Hf O O Hf O O Hf O O O Hf Hf O Hf O O O O Hf Hf O O Hf O O O O O Hf O O O La O Dy La La La O O Dy Dy O O O Dy O O O O O", "tags": "10011000111011110011001000001110011011000111110101101001111000011100110012112122211122112221111112212122222121121222112122112111221221122111222111111111111111111111", "positions_angstrom": [[8.564, 0.089, 11.732], [8.002, 7.991, 6.354], [7.133, 3.147, 7.725], [7.782, 6.679, 9.906], [3.395, 4.47, 11.219], [8.863, 3.274, 5.817], [6.727, 7.056, 5.967], [1.797, 2.548, 8.804], [-0.361, 9.258, 16.73], [2.869, 8.521, 13.166], [2.578, 6.888, 10.99], [3.029, 1.208, 6.89], [8.325, 3.132, 12.142], [6.937, 10.331, 11.891], [-0.297, 3.828, 14.802], [3.568, 7.71, 11.965], [7.755, 9.486, 5.692], [6.931, 1.698, 5.468], [4.479, 4.837, 12.424], [1.487, 9.424, 13.464], [6.109, 5.636, 8.1], [7.339, 0.576, 7.828], [0.025, 3.322, 10.621], [2.779, 5.827, 8.706], [5.842, 5.8, 6.513], [6.678, 1.872, 8.595], [9.803, 2.257, 8.273], [6.895, 0.259, 6.27], [5.077, 9.283, 9.734], [1.518, 10.139, 18.578], [10.118, 8.072, 15.631], [10.271, 7.116, 8.485], [10.006, 3.238, 6.954], [8.928, 4.811, 14.853], [5.894, 4.031, 12.086], [5.298, 10.439, 6.272], [5.023, 5.979, 10.246], [6.846, 2.719, 11.695], [10.113, 4.796, 7.4], [2.876, 5.554, 7.106], [8.895, 7.682, 9.143], [6.921, 2.379, 10.104], [9.449, 5.479, 11.923], [6.24, 10.225, 10.368], [9.939, 10.042, 11.065], [-0.434, 2.387, 15.515], [8.03, 8.326, 7.938], [0.732, 8.427, 14.505], [1.516, 6.285, 6.521], [6.626, 9.034, 12.778], [9.751, 3.914, 11.934], [4.183, 9.732, 8.437], [6.401, 1.32, 12.422], [0.881, 2.665, 6.305], [4.234, 6.1, 6.382], [9.414, 8.77, 10.198], [8.657, 7.804, 14.968], [4.211, 8.839, 11.014], [3.383, 5.729, 10.182], [3.01, 3.944, 6.912], [10.464, 6.344, 7.061], [6.355, 4.455, 5.698], [4.367, 0.51, 7.475], [6.758, 5.137, 19.976], [0.178, 0.702, 10.176], [6.231, 6.576, 9.361], [2.219, 2.569, 7.224], [7.271, 3.165, 6.112], [0.343, 2.188, 9.526], [5.768, 8.043, 9.015], [9.401, 7.14, 6.055], [5.075, 1.674, 8.378], [-0.117, 10.312, 20.424], [8.656, 10.487, 23.894], [5.428, 10.301, 18.626], [1.585, 2.349, 18.698], [5.156, 9.023, 22.501], [8.571, 6.177, 20.101], [1.656, 1.246, 22.314], [1.657, 3.772, 22.503], [6.907, 1.28, 24.27], [6.914, 8.945, 19.095], [5.017, 2.489, 18.655], [6.333, 4.756, 17.212], [6.905, 7.905, 22.791], [3.404, 6.531, 24.262], [-0.104, 6.702, 16.429], [3.233, 3.544, 18.872], [1.657, 10.488, 23.896], [3.407, 9.339, 24.322], [8.654, 1.241, 22.311], [5.16, 1.072, 20.224], [6.961, 2.385, 20.496], [1.115, 4.411, 15.382], [3.361, 7.593, 20.638], [5.343, 7.622, 18.628], [7.077, 3.387, 18.55], [3.406, 1.281, 24.266], [1.656, 9.022, 22.503], [6.701, 9.985, 15.967], [5.157, 6.498, 22.309], [1.646, 6.356, 20.151], [3.406, 2.656, 22.795], [8.656, 3.766, 22.506], [5.156, 5.24, 23.891], [6.903, 4.091, 24.321], [3.405, 7.907, 22.792], [-0.087, 3.616, 19.138], [6.905, 9.339, 24.318], [4.943, 4.756, 15.727], [3.909, 9.641, 16.439], [-0.092, 4.088, 24.321], [6.959, 7.632, 20.691], [5.157, 10.49, 23.894], [8.658, 9.018, 22.503], [-0.096, 6.529, 24.271], [8.667, 0.939, 20.252], [3.375, 2.419, 20.672], [8.66, 6.49, 22.31], [1.665, 0.911, 20.189], [1.65, 6.495, 22.312], [3.407, 4.09, 24.32], [8.796, 4.754, 18.412], [-0.053, 8.95, 18.816], [-0.094, 7.901, 22.796], [1.661, 7.513, 18.478], [5.167, 6.407, 20.213], [3.419, 4.234, 17.013], [-0.093, 9.338, 24.322], [6.906, 6.532, 24.262], [-0.188, 5.1, 20.498], [1.656, 5.239, 23.894], [6.905, 2.654, 22.796], [-0.092, 7.623, 20.48], [0.156, 3.488, 13.225], [-0.093, 2.653, 22.795], [5.156, 3.773, 22.5], [8.931, 2.227, 18.676], [3.453, 10.437, 20.269], [-0.077, 2.364, 20.721], [5.159, 1.247, 22.314], [8.656, 5.238, 23.894], [-0.096, 1.278, 24.266], [6.43, 6.1, 14.906], [3.914, 6.507, 15.867], [7.89, 6.594, 13.118], [7.066, 2.148, 16.986], [1.955, 5.947, 16.696], [8.7, 0.718, 16.369], [2.45, 2.497, 14.674], [5.175, 8.393, 15.058], [0.517, 9.492, 12.138], [1.48, 4.889, 18.644], [8.134, 6.004, 16.536], [5.261, 0.945, 16.695], [8.592, 10.068, 18.647], [3.598, 5.167, 19.97], [4.539, 2.569, 15.447], [3.452, 9.009, 18.531], [1.903, 0.366, 13.964], [3.92, 4.379, 13.831], [4.586, 6.551, 12.616], [6.923, 10.325, 20.599], [8.411, 7.458, 18.513]]}, "notes_on_the_results": {"known_limit": "Where our DFT code holds a lanthanide's 4f shell in the core, it uses pslibrary's PAW files with an added f projector. That projector was set by agreement with VASP, so a repeat in VASP isn't wholly independent. "}, "run_times": ["melt and quench of 2 cells with the learned potential PET-MAD, 64 runs (164 atoms): 2,774 to 5,912 s each on 4 vCPUs (AMD EPYC, Intel Xeon).", "r²SCAN relaxation in our DFT code, 128 runs (164 atoms): 111 to 2,070 s each on 16 vCPUs (AMD EPYC, Intel Xeon).", "HSE06 single point in our DFT code, 4 runs (164 atoms): 469 to 1,177 s each on 16 vCPUs (AMD EPYC, Intel Xeon)."]}